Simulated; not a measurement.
{"series": "Crystals in Pnma with 4 Ge, 4 Y and 4 X in the primitive cell: Hall coefficients", "what_changes": "the element X, and at times its site or the structure's type", "about": "These values are gathered from the members' own records, and the series may have further members that aren't given here. A pair of members is compared in the methods that have both. The methods disagree on it if two put it in opposite orders, each by more than any stated margin, and it's otherwise too close to tell if one is within that margin. Signs are counted likewise. A percentage is null where the mean size is within the margin. Agreement between methods doesn't show that they're right.", "quantities": [{"quantity": "the mean weak-field Hall coefficient at 295 K, for equal mean free paths, in 1e-10 m³/C", "methods_and_checks": ["Plane-wave PAW DFT, on perfect crystals at zero pressure, some of which may really be disordered, or stable only at another pressure or temperature. The main method is r²SCAN. Every method takes the main one's 0 K lattice. The transport is semiclassical, and the scattering isn't calculated: all states are assumed to have equal paths. The mean is a third of the Hall tensor's trace, and is negative for electrons. Our Hall coefficients missed their lab check, which was fixed beforehand for equal paths. In 15 nonmagnetic compounds at room temperature, two of them silicides and none an aluminide, the main method's differed from the measured ones by a median 59%, with one sign wrong, and 5 of 14 elements' signs were wrong too. For equal times the compounds' differed by 57%, with no sign wrong. With the phonons' own scattering they differed by 39%, with no sign wrong, in the 14 that gave a value. Most of the measurements are of films or were read off figures, and three doubtful ones were left out. Other studies of three of our worst misses, which we looked for only afterwards, differ from those used by up to tenfold and lie nearer to ours, so these figures may overstate our errors up to twofold."], "members": [{"member": "YNiGe (Pnma)", "note": "In HSE06 the program warned of a possible lower state, with a gap or unpaired spins, though true metals can get that warning too. None was searched for. For a field along at least one axis, the Hall coefficient's sign depends on the scattering.", "r²SCAN": 2.4, "PBEsol": 2.28, "LAK": 2.48, "HSE06": 2.41, "r²SCAN with spin–orbit coupling": 2.43}, {"member": "YRhGe (Pnma)", "note": "In HSE06 the program warned of a possible lower state, with a gap or unpaired spins, though true metals can get that warning too. None was searched for. In r²SCAN its bands' parts of the mean Hall coefficient for equal paths nearly cancel, so unequal scattering could change even its sign.", "r²SCAN": 0.316, "PBEsol": 0.486, "LAK": 0.347, "HSE06": 0.021, "r²SCAN with spin–orbit coupling": 0.437}, {"member": "YIrGe (Pnma)", "note": "The mean Hall coefficient's sign depends on the scattering: r²SCAN's for equal paths is the opposite of that for equal times, and so may be wrong. In r²SCAN its bands' parts of the mean Hall coefficient for equal paths nearly cancel, so unequal scattering could change even its sign.", "r²SCAN": -0.675, "PBEsol": -0.346, "LAK": -0.925, "HSE06": -1.63, "r²SCAN with spin–orbit coupling": -0.614}, {"member": "YPtGe (Pnma)", "note": "In HSE06 the program warned of a possible lower state, with a gap or unpaired spins, though true metals can get that warning too. None was searched for. For a field along at least one axis, the Hall coefficient's sign depends on the scattering. In r²SCAN its ρλ differs 2-fold between directions, so a polycrystal's Hall coefficient can lie far from this mean.", "r²SCAN": 2.17, "PBEsol": 1.94, "LAK": 2.27, "HSE06": 2.41, "r²SCAN with spin–orbit coupling": 2.31}], "agreement": {"margin": 0.05, "all methods": {"on_each_member's_sign": {"agree": 3, "disagree": 0, "too_close_to_tell": 1}, "on_each_pair's_order": {"agree": 5, "disagree": 0, "too_close_to_tell": 1}}, "PBEsol against r²SCAN": {"on_each_member's_sign": {"agree": 4, "disagree": 0}, "on_each_pair's_order": {"agree": 6, "disagree": 0}, "mean_difference": 0.0372, "mean_absolute_difference_as_percent_of_the_mean_size": 15.3, "mean_absolute_difference_in_changes_between_members_as_percent_of_their_mean_size": 17.8}, "LAK against r²SCAN": {"on_each_member's_sign": {"agree": 4, "disagree": 0}, "on_each_pair's_order": {"agree": 6, "disagree": 0}, "mean_difference": -0.00975, "mean_absolute_difference_as_percent_of_the_mean_size": 8.3, "mean_absolute_difference_in_changes_between_members_as_percent_of_their_mean_size": 9.9}, "HSE06 against r²SCAN": {"on_each_member's_sign": {"agree": 3, "disagree": 0, "too_close_to_tell": 1}, "on_each_pair's_order": {"agree": 5, "disagree": 0, "too_close_to_tell": 1}, "mean_difference": -0.25, "mean_absolute_difference_as_percent_of_the_mean_size": 27.0, "mean_absolute_difference_in_changes_between_members_as_percent_of_their_mean_size": 35.1}, "r²SCAN with spin–orbit coupling against r²SCAN": {"on_each_member's_sign": {"agree": 4, "disagree": 0}, "on_each_pair's_order": {"agree": 6, "disagree": 0}, "mean_difference": 0.088, "mean_absolute_difference_as_percent_of_the_mean_size": 6.3, "mean_absolute_difference_in_changes_between_members_as_percent_of_their_mean_size": 3.5}}}, {"quantity": "the mean weak-field Hall coefficient at 295 K, for equal relaxation times, in 1e-10 m³/C", "methods_and_checks": ["Plane-wave PAW DFT, on perfect crystals at zero pressure, some of which may really be disordered, or stable only at another pressure or temperature. The main method is r²SCAN. Every method takes the main one's 0 K lattice. The transport is semiclassical, and the scattering isn't calculated: all states are assumed to have equal times. The mean is a third of the Hall tensor's trace, and is negative for electrons. Our Hall coefficients missed their lab check, which was fixed beforehand for equal paths. In 15 nonmagnetic compounds at room temperature, two of them silicides and none an aluminide, the main method's differed from the measured ones by a median 59%, with one sign wrong, and 5 of 14 elements' signs were wrong too. For equal times the compounds' differed by 57%, with no sign wrong. With the phonons' own scattering they differed by 39%, with no sign wrong, in the 14 that gave a value. Most of the measurements are of films or were read off figures, and three doubtful ones were left out. Other studies of three of our worst misses, which we looked for only afterwards, differ from those used by up to tenfold and lie nearer to ours, so these figures may overstate our errors up to twofold."], "members": [{"member": "YNiGe (Pnma)", "note": "In HSE06 the program warned of a possible lower state, with a gap or unpaired spins, though true metals can get that warning too. None was searched for. For a field along at least one axis, the Hall coefficient's sign depends on the scattering.", "r²SCAN": 3.37, "PBEsol": 3.31, "LAK": 3.15, "HSE06": 3.31, "r²SCAN with spin–orbit coupling": 3.39}, {"member": "YRhGe (Pnma)", "note": "In HSE06 the program warned of a possible lower state, with a gap or unpaired spins, though true metals can get that warning too. None was searched for. In r²SCAN its bands' parts of the mean Hall coefficient for equal paths nearly cancel, so unequal scattering could change even its sign.", "r²SCAN": 0.661, "PBEsol": 0.306, "LAK": 0.775, "HSE06": 1.31, "r²SCAN with spin–orbit coupling": 0.789}, {"member": "YIrGe (Pnma)", "note": "The mean Hall coefficient's sign depends on the scattering: r²SCAN's for equal paths is the opposite of that for equal times, and so may be wrong. In r²SCAN its bands' parts of the mean Hall coefficient for equal paths nearly cancel, so unequal scattering could change even its sign.", "r²SCAN": 1.31, "PBEsol": 0.733, "LAK": 1.54, "HSE06": 4.49, "r²SCAN with spin–orbit coupling": 1.99}, {"member": "YPtGe (Pnma)", "note": "In HSE06 the program warned of a possible lower state, with a gap or unpaired spins, though true metals can get that warning too. None was searched for. For a field along at least one axis, the Hall coefficient's sign depends on the scattering. In r²SCAN its ρλ differs 2-fold between directions, so a polycrystal's Hall coefficient can lie far from this mean.", "r²SCAN": 4.29, "PBEsol": 3.91, "LAK": 4.39, "HSE06": 4.26, "r²SCAN with spin–orbit coupling": 4.27}], "agreement": {"margin": 0.05, "all methods": {"on_each_member's_sign": {"agree": 4, "disagree": 0}, "on_each_pair's_order": {"agree": 4, "disagree": 2}}, "PBEsol against r²SCAN": {"on_each_member's_sign": {"agree": 4, "disagree": 0}, "on_each_pair's_order": {"agree": 6, "disagree": 0}, "mean_difference": -0.343, "mean_absolute_difference_as_percent_of_the_mean_size": 14.2, "mean_absolute_difference_in_changes_between_members_as_percent_of_their_mean_size": 12.2}, "LAK against r²SCAN": {"on_each_member's_sign": {"agree": 4, "disagree": 0}, "on_each_pair's_order": {"agree": 6, "disagree": 0}, "mean_difference": 0.056, "mean_absolute_difference_as_percent_of_the_mean_size": 6.9, "mean_absolute_difference_in_changes_between_members_as_percent_of_their_mean_size": 10.5}, "HSE06 against r²SCAN": {"on_each_member's_sign": {"agree": 4, "disagree": 0}, "on_each_pair's_order": {"agree": 4, "disagree": 2}, "mean_difference": 0.935, "mean_absolute_difference_as_percent_of_the_mean_size": 40.7, "mean_absolute_difference_in_changes_between_members_as_percent_of_their_mean_size": 80.3}, "r²SCAN with spin–orbit coupling against r²SCAN": {"on_each_member's_sign": {"agree": 4, "disagree": 0}, "on_each_pair's_order": {"agree": 6, "disagree": 0}, "mean_difference": 0.202, "mean_absolute_difference_as_percent_of_the_mean_size": 8.8, "mean_absolute_difference_in_changes_between_members_as_percent_of_their_mean_size": 17.1}}}, {"quantity": "the transverse magnetoresistance at 295 K, in 10 T and for a path of 10 nm, in %", "methods_and_checks": ["Plane-wave PAW DFT, on perfect crystals at zero pressure, some of which may really be disordered, or stable only at another pressure or temperature. The main method is r²SCAN. Every method takes the main one's 0 K lattice. The transport is semiclassical, and the scattering isn't calculated: all states are assumed to have equal paths. It's a mean over three axes at right angles, and has no lab check."], "members": [{"member": "YNiGe (Pnma)", "note": "In HSE06 the program warned of a possible lower state, with a gap or unpaired spins, though true metals can get that warning too. None was searched for.", "r²SCAN": 2.3, "PBEsol": 2.3, "LAK": 2.2, "HSE06": 2.0, "r²SCAN with spin–orbit coupling": 3.1}, {"member": "YRhGe (Pnma)", "note": "In HSE06 the program warned of a possible lower state, with a gap or unpaired spins, though true metals can get that warning too. None was searched for.", "r²SCAN": 0.67, "PBEsol": 0.75, "LAK": 0.63, "HSE06": 0.6, "r²SCAN with spin–orbit coupling": 1.2}, {"member": "YIrGe (Pnma)", "r²SCAN": 0.57, "PBEsol": 0.57, "LAK": 0.57, "HSE06": 0.88, "r²SCAN with spin–orbit coupling": 0.98}, {"member": "YPtGe (Pnma)", "note": "In HSE06 the program warned of a possible lower state, with a gap or unpaired spins, though true metals can get that warning too. None was searched for.", "r²SCAN": 2.3, "PBEsol": 2.3, "LAK": 2.4, "HSE06": 2.3, "r²SCAN with spin–orbit coupling": 3.2}], "agreement": {"margin": 0.01, "all methods": {"on_each_member's_sign": {"agree": 4, "disagree": 0}, "on_each_pair's_order": {"agree": 4, "disagree": 1, "too_close_to_tell": 1}}, "PBEsol against r²SCAN": {"on_each_member's_sign": {"agree": 4, "disagree": 0}, "on_each_pair's_order": {"agree": 5, "disagree": 0, "too_close_to_tell": 1}, "mean_difference": 0.02, "mean_absolute_difference_as_percent_of_the_mean_size": 1.4, "mean_absolute_difference_in_changes_between_members_as_percent_of_their_mean_size": 3.5}, "LAK against r²SCAN": {"on_each_member's_sign": {"agree": 4, "disagree": 0}, "on_each_pair's_order": {"agree": 5, "disagree": 0, "too_close_to_tell": 1}, "mean_difference": -0.01, "mean_absolute_difference_as_percent_of_the_mean_size": 4.1, "mean_absolute_difference_in_changes_between_members_as_percent_of_their_mean_size": 9.4}, "HSE06 against r²SCAN": {"on_each_member's_sign": {"agree": 4, "disagree": 0}, "on_each_pair's_order": {"agree": 4, "disagree": 1, "too_close_to_tell": 1}, "mean_difference": -0.015, "mean_absolute_difference_as_percent_of_the_mean_size": 11.6, "mean_absolute_difference_in_changes_between_members_as_percent_of_their_mean_size": 27.9}, "r²SCAN with spin–orbit coupling against r²SCAN": {"on_each_member's_sign": {"agree": 4, "disagree": 0}, "on_each_pair's_order": {"agree": 5, "disagree": 0, "too_close_to_tell": 1}, "mean_difference": 0.66, "mean_absolute_difference_as_percent_of_the_mean_size": 45.2, "mean_absolute_difference_in_changes_between_members_as_percent_of_their_mean_size": 25.5}}}]}